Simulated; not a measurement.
{"material": "amorphous Hf₀.₇Nb₀.₃O₁.₈₄N₀.₂ on GaN", "family": "amorphous insulators on GaN and silicon carbide", "design": {"channel": "GaN", "host": "Hf", "guest": "Nb", "share": 0.3, "nitrogen": 0.1}, "what": "one cell of amorphous Hf₀.₇Nb₀.₃O₁.₈₄N₀.₂", "formula": "Hf23Nb10N6O62", "method": "Quenched from the melt with the learned potential PET-MAD, which also gave the vibrations, and relaxed with its cell in r²SCAN (our DFT code). The gap with vibrations is from one snapshot, so its difference from the gap at rest is noisy. A gap is at Γ. It passes over one filled level for every 20 anions, and up to as many empty ones that are spread over fewer than ten atoms. The optical permittivity is from r²SCAN in VASP.", "check_against_measurements": {"summary": "Barriers for holes were compared with 18 photoemission values from three groups, mostly of simple oxides on GaN. A change of insulator within one group's values was 0.63 eV off, against 1.03 eV for predicting no change, but among the metal oxides alone it was hardly better than predicting no change. Barriers for electrons failed the same check (1.6 eV off, no better than no change), and oxynitrides, the interface's own dipole and the other properties are unchecked.", "properties": {"barrier for holes": {"bar": "missed, with an error in a change of 0.63 eV, where 0.5 was allowed and predicting no change gives 1.03", "least_change_taken_as_resolved": "0.65 eV"}}, "failed": {"barrier for electrons": "an error in a change of 1.63 eV, against a bar of 0.50 and 1.60 for predicting no change"}}, "known_limit": "Against 12 measured cases on GaN and SiC, ten of this method's conduction edges were within about 0.8 eV, as often high as low. MgO's was about 3 eV too low, and that of an oxide of Al and Ti 1.5 eV too high. So a change in the barrier for electrons between insulators was no better than predicting none.", "caveats": ["By our own rule, a cell is partly crystallised if its cations' strongest Bragg peak is over half a perfect crystal's. Glassy ones have 0.15 to 0.4 of it, and some lie between.", "The hybrid's gaps of these glasses can miss those of real films by about 2 eV either way. Silica's is 9.9 eV against a measured 8.9 (Afanas'ev and Stesmans, 2000), and MgO's barriers on GaN are 2.3 eV for holes and 0.1 for electrons, against a measured 1.2 and 2.8 (Supardan and colleagues, 2019)."], "quench_ps": 13.8, "partly_crystallised": false, "density_g_cm3": 7.195, "optical_permittivity_zz": 4.515, "gap_ev": {"r2scan": 3.32, "hse06": 4.25, "dielectric_dependent_pbe0": 4.768, "dielectric_dependent_pbe0_with_vibrations": 4.669}, "cations": {"Hf": {"anions_around": 6.391, "median_bond_angstrom": 2.119}, "Nb": {"anions_around": 5.5, "median_bond_angstrom": 1.965}}, "largest_force_left_ev_angstrom": 0.049, "structure_from_learned_potential": {"lattice_angstrom": [[11.213, 0.0, 0.0], [0.0, 11.213, 0.0], [0.0, 0.0, 11.213]], "sites_fractional": [["O", 0.061, 0.5862, 0.8731], ["Hf", 0.3417, 0.8679, 0.142], ["Hf", 0.8831, 0.5183, 0.7623], ["Hf", 0.1183, 0.9949, 0.8746], ["O", 0.0643, 0.8118, 0.8714], ["O", 0.7904, 0.2947, 0.4245], ["O", 0.316, 0.6706, 0.1178], ["Hf", 0.3246, 0.0745, 0.4207], ["Hf", 0.8878, 0.7343, 0.5595], ["Nb", 0.1248, 0.7038, 0.7313], ["O", 0.4987, 0.7337, 0.4744], ["O", 0.8269, 0.6087, 0.9188], ["Hf", 0.9614, 0.7126, 0.979], ["Nb", 0.3286, 0.2325, 0.7102], ["O", 0.8631, 0.9079, 0.6092], ["O", 0.4432, 0.8012, 0.9888], ["O", 0.0617, 0.8109, 0.6057], ["O", 0.6767, 0.1934, 0.2161], ["Hf", 0.6013, 0.7139, 0.6322], ["N", 0.4031, 0.5058, 0.9483], ["Nb", 0.3686, 0.8593, 0.841], ["Hf", 0.2132, 0.5699, 0.0088], ["O", 0.4638, 0.042, 0.1009], ["O", 0.6819, 0.7747, 0.298], ["O", 0.875, 0.7337, 0.153], ["O", 0.3839, 0.2316, 0.3232], ["O", 0.6595, 0.8819, 0.7953], ["O", 0.0537, 0.3859, 0.5547], ["O", 0.9122, 0.1622, 0.2137], ["Hf", 0.16, 0.5241, 0.4921], ["N", 0.0082, 0.0392, 0.7332], ["O", 0.6156, 0.4912, 0.0646], ["Nb", 0.5232, 0.3762, 0.9731], ["O", 0.4228, 0.2571, 0.8707], ["O", 0.2447, 0.6144, 0.6407], ["O", 0.273, 0.9589, 0.9799], ["O", 0.8431, 0.8442, 0.9095], ["Hf", 0.3562, 0.1351, 0.9814], ["O", 0.4673, 0.1696, 0.6506], ["O", 0.0736, 0.6434, 0.1032], ["N", 0.4308, 0.2795, 0.1017], ["O", 0.0309, 0.024, 0.0247], ["Nb", 0.7462, 0.4594, 0.4658], ["O", 0.6047, 0.3872, 0.8207], ["O", 0.2142, 0.1702, 0.0907], ["O", 0.1453, 0.1711, 0.3107], ["Hf", 0.2513, 0.2999, 0.2118], ["O", 0.1748, 0.992, 0.4975], ["O", 0.4469, 0.0109, 0.8327], ["Hf", 0.7106, 0.6222, 0.2032], ["O", 0.1137, 0.6452, 0.3799], ["N", 0.9653, 0.1294, 0.4778], ["Nb", 0.7007, 0.7386, 0.8841], ["O", 0.5655, 0.6529, 0.8232], ["O", 0.7731, 0.6851, 0.7165], ["O", 0.83, 0.1152, 0.9], ["O", 0.8001, 0.5153, 0.3099], ["O", 0.9081, 0.7661, 0.3884], ["O", 0.6393, 0.8817, 0.5647], ["Hf", 0.8234, 0.9814, 0.7788], ["O", 0.2275, 0.8861, 0.7551], ["O", 0.3177, 0.3995, 0.716], ["O", 0.203, 0.4256, 0.0984], ["O", 0.4995, 0.5635, 0.6151], ["O", 0.1608, 0.8493, 0.1701], ["Hf", 0.3906, 0.5556, 0.7562], ["Hf", 0.5572, 0.8872, 0.3968], ["Hf", 0.4786, 0.5694, 0.4178], ["Nb", 0.8384, 0.1489, 0.3669], ["O", 0.6678, 0.244, 0.9862], ["Hf", 0.5418, 0.9992, 0.6722], ["O", 0.7886, 0.4388, 0.6287], ["O", 0.7521, 0.976, 0.1128], ["Hf", 0.7916, 0.137, 0.0756], ["O", 0.5341, 0.5965, 0.2419], ["Hf", 0.1114, 0.0337, 0.1859], ["O", 0.9849, 0.9346, 0.2712], ["O", 0.2778, 0.6788, 0.8487], ["Hf", 0.7303, 0.2592, 0.8165], ["O", 0.2822, 0.0018, 0.2599], ["O", 0.5902, 0.4289, 0.4384], ["Hf", 0.0438, 0.7444, 0.258], ["N", 0.0005, 0.6071, 0.6475], ["O", 0.3232, 0.5113, 0.4296], ["O", 0.2331, 0.1397, 0.8254], ["O", 0.7287, 0.6339, 0.5067], ["O", 0.4572, 0.8137, 0.7076], ["O", 0.5054, 0.0524, 0.3396], ["Nb", 0.0283, 0.9857, 0.577], ["O", 0.8729, 0.3574, 0.8321], ["O", 0.4327, 0.9744, 0.5257], ["O", 0.6545, 0.7188, 0.048], ["Hf", 0.4836, 0.6326, 0.0597], ["Nb", 0.1055, 0.2538, 0.467], ["Hf", 0.8133, 0.8853, 0.2507], ["N", 0.2435, 0.2086, 0.552], ["O", 0.1562, 0.3827, 0.3573], ["O", 0.7455, 0.0058, 0.3731], ["O", 0.453, 0.8278, 0.2638], ["O", 0.6985, 0.1035, 0.7106], ["Nb", 0.5117, 0.1645, 0.2112]]}, "structure_after_r2scan": {"lattice_angstrom": [[11.466, -0.189, 0.067], [-0.189, 11.288, -0.124], [0.067, -0.124, 10.9]], "sites_fractional": [["O", 0.0569, 0.5863, 0.8691], ["Hf", 0.3404, 0.8678, 0.1443], ["Hf", 0.883, 0.5151, 0.7606], ["Hf", 0.1248, 0.9912, 0.8708], ["O", 0.0671, 0.8099, 0.8703], ["O", 0.788, 0.2974, 0.4326], ["O", 0.3132, 0.6708, 0.1214], ["Hf", 0.3318, 0.0739, 0.4332], ["Hf", 0.8881, 0.7326, 0.561], ["Nb", 0.1222, 0.7016, 0.7277], ["O", 0.5028, 0.7316, 0.4675], ["O", 0.8247, 0.6094, 0.9173], ["Hf", 0.9605, 0.7118, 0.9763], ["Nb", 0.3332, 0.2328, 0.7079], ["O", 0.8621, 0.9068, 0.6095], ["O", 0.4417, 0.801, 0.9892], ["O", 0.057, 0.8117, 0.606], ["O", 0.6728, 0.196, 0.2253], ["Hf", 0.6033, 0.7153, 0.6266], ["N", 0.408, 0.5077, 0.948], ["Nb", 0.3668, 0.8554, 0.8418], ["Hf", 0.2088, 0.57, 0.0147], ["O", 0.4653, 0.0466, 0.1026], ["O", 0.6847, 0.7792, 0.2955], ["O", 0.8751, 0.7354, 0.1499], ["O", 0.3808, 0.2294, 0.3298], ["O", 0.6606, 0.8829, 0.8002], ["O", 0.0625, 0.3812, 0.5653], ["O", 0.9041, 0.1719, 0.2179], ["Hf", 0.1568, 0.521, 0.4872], ["N", 0.0091, 0.0376, 0.7378], ["O", 0.6179, 0.4992, 0.0641], ["Nb", 0.5252, 0.3829, 0.9718], ["O", 0.4293, 0.2579, 0.8678], ["O", 0.2408, 0.6133, 0.6378], ["O", 0.2762, 0.9551, 0.9819], ["O", 0.8484, 0.8435, 0.9042], ["Hf", 0.3646, 0.134, 0.9799], ["O", 0.4623, 0.1624, 0.6376], ["O", 0.0686, 0.6414, 0.103], ["N", 0.4357, 0.2842, 0.1057], ["O", 0.0421, 0.0158, 0.0259], ["Nb", 0.7362, 0.4601, 0.4588], ["O", 0.614, 0.3852, 0.8204], ["O", 0.2239, 0.1656, 0.0906], ["O", 0.1433, 0.1706, 0.3083], ["Hf", 0.2547, 0.2986, 0.2137], ["O", 0.1707, 0.9974, 0.4985], ["O", 0.4476, 0.0096, 0.8344], ["Hf", 0.7101, 0.6244, 0.1991], ["O", 0.0995, 0.6388, 0.3795], ["N", 0.9626, 0.1303, 0.4825], ["Nb", 0.7029, 0.7403, 0.8826], ["O", 0.5696, 0.6546, 0.8197], ["O", 0.7732, 0.6897, 0.7111], ["O", 0.8318, 0.1201, 0.9025], ["O", 0.7933, 0.5118, 0.3002], ["O", 0.9033, 0.7683, 0.3867], ["O", 0.6377, 0.8841, 0.5636], ["Hf", 0.8225, 0.9821, 0.782], ["O", 0.2314, 0.8788, 0.7504], ["O", 0.3223, 0.4005, 0.7176], ["O", 0.2086, 0.4239, 0.0996], ["O", 0.4951, 0.5653, 0.6119], ["O", 0.163, 0.8452, 0.1786], ["Hf", 0.3871, 0.5592, 0.7566], ["Hf", 0.5576, 0.8879, 0.391], ["Hf", 0.4747, 0.5644, 0.4178], ["Nb", 0.8352, 0.153, 0.3745], ["O", 0.6658, 0.244, 0.9891], ["Hf", 0.5417, 0.9982, 0.6721], ["O", 0.7847, 0.448, 0.6245], ["O", 0.7554, 0.979, 0.1123], ["Hf", 0.7847, 0.1431, 0.0812], ["O", 0.535, 0.599, 0.2435], ["Hf", 0.1212, 0.0276, 0.1892], ["O", 0.9867, 0.9382, 0.2734], ["O", 0.2747, 0.6775, 0.8541], ["Hf", 0.7313, 0.2572, 0.818], ["O", 0.288, 0.0004, 0.2678], ["O", 0.5829, 0.4244, 0.4318], ["Hf", 0.0389, 0.744, 0.2609], ["N", 0.9988, 0.6057, 0.6404], ["O", 0.3163, 0.5186, 0.4134], ["O", 0.2414, 0.135, 0.8233], ["O", 0.7213, 0.6328, 0.4989], ["O", 0.4586, 0.8086, 0.7092], ["O", 0.5068, 0.0567, 0.3469], ["Nb", 0.0251, 0.9853, 0.5762], ["O", 0.874, 0.3565, 0.8281], ["O", 0.4303, 0.9605, 0.5262], ["O", 0.6515, 0.7247, 0.0486], ["Hf", 0.4817, 0.6391, 0.0656], ["Nb", 0.1051, 0.2484, 0.4725], ["Hf", 0.8168, 0.8896, 0.2498], ["N", 0.2438, 0.2104, 0.5556], ["O", 0.1518, 0.3774, 0.3582], ["O", 0.7453, 0.0071, 0.3747], ["O", 0.4626, 0.8267, 0.2501], ["O", 0.6967, 0.1011, 0.7113], ["Nb", 0.5106, 0.1707, 0.2172]]}, "run_times": ["r²SCAN and HSE06 on the channel's crystal in our DFT code (4 atoms): 11 s on 16 vCPUs (Intel Xeon).", "melt, quench and vibrations of the glass with PET-MAD, 6 runs (101 atoms): 1,010 to 2,439 s each on 4 vCPUs (AMD EPYC, Intel Xeon).", "r²SCAN relaxation of the glass in our DFT code, 6 runs (101 atoms): 142 to 716 s each on 16 vCPUs (AMD EPYC, Intel Xeon).", "levels of the glass in our DFT code, once with HSE06 and twice with dielectric-dependent PBE0, 6 runs (101 atoms): 367 to 940 s each on 16 vCPUs (AMD EPYC, Intel Xeon).", "melt and quench of the insulator on the channel with PET-MAD, 10 runs (280 atoms): 668 to 1,831 s each on 16 vCPUs (AMD EPYC, Intel Xeon).", "r²SCAN relaxation of the stack in our DFT code, 10 runs (370 atoms): 425 to 1,279 s each on 16 vCPUs (Intel Xeon)."]}